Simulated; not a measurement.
{"formula": "NaHSeO4", "space_group": "P2_1/c", "property": "band gap under pressure", "method": {"name": "r²SCAN, from cells of slightly less and more volume with the shape and atoms relaxed, at 0 K", "program": "dft", "known_error": "In our tests of r²SCAN on nine mostly stiff crystals without moments, the gap's dE/d ln V was on average 1.0 eV from the measured one and its dE/dP 7 meV per GPa, though a soft crystal's error per GPa can be many times that."}, "notes": ["The remaining notes are on the crystal's structure and ground state.", "The gap in r²SCAN is typically 20 to 30% too narrow, by our tests."], "structure": {"cell": {"a": 5.283, "b": 7.899, "c": 9.34, "beta": 111.83}, "sites": [["Na", "4e", -0.0028, 0.0019, 0.2954], ["H", "4e", 0.3731, 0.0366, 0.1317], ["Se", "4e", 0.4151, 0.7252, 0.5619], ["O", "4e", 0.2294, 0.6086, 0.0484], ["O", "4e", 0.2683, 0.2456, 0.8232], ["O", "4e", 0.2714, 0.5677, 0.6393], ["O", "4e", 0.3808, 0.6552, 0.3907]], "relaxed_in": "r²SCAN", "starting_structure": "a measured one from the Crystallography Open Database"}, "values": {"gap_slope_with_pressure_meV_per_GPa": 46.0, "gap_slope_with_log_volume_eV": -1.29, "least_direct_gap_slope_with_log_volume_eV": -1.36, "hydrostatic_bulk_modulus_GPa": 28.2}, "ground_state": {"method": "r²SCAN", "program": "dft", "energy_above_hull_meV_per_atom": 0, "band_gap_eV": 4.53, "magnetic_order": "none"}, "notes_on_the_results": {"notes": ["With 2% less and more volume (steps of 0.02 in ln V), and the shape and atoms relaxed, the pressure changes by +0.59 and −0.54 GPa, which is a bulk modulus of 28.2 GPa. Each 1% of volume changes a by 0.30%, b by 0.35% and c by 0.37%, and the angles too.", "The r²SCAN gap changes by +26 meV when squeezed and by −26 meV when stretched, so dE/d ln V is −1.29 eV and dE/dP is 46.0 meV per GPa.", "The least direct gap changes by +27 meV when squeezed and by −27 meV when stretched, so its dE/d ln V is −1.36 eV and its dE/dP is 48.3 meV per GPa."]}, "run_times": {"this_property": ["r²SCAN relaxation in a fixed cell, 9 runs (28 atoms, 112 k-points): from 10 s (2 steps) to 40 s (6 steps) on 16 vCPUs (AMD EPYC), summing to 4.2 min.", "r²SCAN single point with band energies, 3 runs (28 atoms, 24 k-points): from 11 s (bands at 53 k-points) to 13 s (bands at 57 k-points) on 16 vCPUs (AMD EPYC), summing to 36 s.", "Together these used 78 vCPU-minutes."]}}